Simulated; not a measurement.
{"title": "Selective deposition: binding and first reactions of aniline on bare RuO₂(110)", "notation": "A star marks what is bound to the surface.", "series": [{"series": "Selective deposition: aniline on each surface", "what_changes": "the surface"}, {"series": "Selective deposition: each inhibitor on bare RuO₂(110)", "what_changes": "the inhibitor"}], "method": {"slab": "The slab was cut from the bulk crystal, with 3 trilayers. The lowest is held at the bulk's places. For this record DFT relaxed all but the 36 held atoms of the slab's 108 (Ru₃₆O₇₂), in a periodic cell of 11.25 by 11.25 Å at 112° (1.18 nm²) that is 30 Å high.", "dft": "Plane-wave PAW DFT, with a cutoff of 540 eV (around which the plane waves fade out), a 3×3 mesh of k-points centred on Γ, Gaussian smearing of 0.2 eV and a dipole correction. Each gas is one molecule in a box, at the same cutoff. Structures were converged on r²SCAN+rVV10's own forces, to 0.03 eV/Å unless a doubt says otherwise, by our optimiser, in which a learned potential only chooses the next point. Each energy is then a single point with a search for lower electronic states, magnetic ones included. That search keeps the slab's magnetic order.", "search_for_poses": "Poses of the whole molecule were proposed by the learned potential PET-MAD-S 1.6.0, the learned potential PET-OMat-S 1.0.0 and another learned potential, from 320 starts and by brief heating. DFT relaxed 6 of the lowest. The bound state is the lowest that stayed whole, of those and of the reactions' own starts, and a lower one may exist.", "search_for_reactions": "The sorts of reaction were chosen by rule, from the molecule's groups and the face's sites. Each was searched with the potential PET-MAD (PET-MAD-S 1.6, learned from r²SCAN without spin), with D3(BJ) added, from many docked starts at a few sites of each kind and from the lowest poses, by climbing from half-made bonds and by driving them. DFT followed the likeliest paths of the likeliest sorts, going by their tops and by how firmly their products are held. A product is its own path's, and a lower one may lie at another site. A saddle has a negative curvature in DFT, and was followed down on both sides. No barrier was searched for between the gas, the bound state and a path's own start. A lower path, or another reaction altogether, may exist.", "warnings": "The optimiser's points go through the program's interface for dynamics, which can warn of a trajectory's energy whenever the search jumps to an unrelated structure. A real change of electronic state at a given structure shows against its single point, and is then listed as a doubt.", "states": "All of these are r²SCAN+rVV10's, unless a key names another method. An atom's number is its place in the cell, and a bonded neighbour is any atom within about 1.3 times the sum of the covalent radii, which at a saddle can be a mere contact. Energies count from the surface before the step, with any arriving gas far away. An imaginary wavenumber is from DFT's curvature along a direction that the optimiser's model gave, so its size is a lower limit. Atoms' moments are Hirshfeld's. Where a molecule has no bound empty level, its LUMO is a state of its box. A d band's centre is taken from 10 eV below the Fermi level to 5 eV above. The dipole is the whole cell's, and is positive where its positive end is on top. Positions are those of the molecule and the atoms that hold it, with the vacuum along +z."}, "known_errors": ["This method's transition states missed our check against measurements: r²SCAN+rVV10 put 18 of 19, mostly of small molecules on silicon and metals, lower against the gas than experiments do, and was off by 0.38 eV on average (76% of their mean size, or 3.7 decades in a rate at 250 °C), and rev-vdW-DF2 by 0.30 eV (59%). A second check judged r²SCAN+rVV10's mean errors by pass marks that we fixed beforehand. Its measurements are mostly of small molecules, and its desorptions mostly of weakly bound ones, near 200 K. The 55 free-energy barriers to desorption from metals were 22% off, mostly too high, which passes, but is no better than guessing one value for all (rev-vdW-DF2 was 30% off, mostly too low, and misses). Without Au and Ag r²SCAN+rVV10's error is 32%, which would miss. The 31 on bare oxides and graphite were 18% off, which passes (rev-vdW-DF2 was 29% off, and misses). The 20 prefactors of desorption were 1.5 decades off, mostly too high, which only just passes, but is no better than guessing one value for all. The 16 free-energy barriers to a first reaction on metals were 26% off, mostly too low, which misses (rev-vdW-DF2 was 26% off, mostly too low, and misses). The 14 free-energy barriers to a layer's decomposition on metals were 51% off, mostly too high, which misses, and is no better than guessing one value for all (rev-vdW-DF2 was 50% off, and misses). The worst was four times too high, in a perfect layer that left its fragments no free site, and 3 more layers gave no value. The 10 chances that a precursor reacts at a collision were 4.2 decades off, too high in 8, which misses, and is no better than guessing one value for all (rev-vdW-DF2 was 4.0 decades off, too high in 8, and misses). About half of those references are our estimates from the dose that saturates a face, whereas the calculation is for its best site. The 12 chances that H₂ or CH₄ reacts at a collision with a metal were 1.6 decades off, too high in 12, which passes (rev-vdW-DF2 was 1.0 decades off, too high in 10, and passes). The 43 full layers' densities were 27% off, which misses. On metals the outcome was right for 42 of 43 molecules that react on heating, and 18 of 27 that leave whole, which misses. Another 5 of its slowest cases hadn't ended. No rate was checked for a precursor of Mo, Ru or Hf, on a native oxide, or for any precursor on a layer.", "In r²SCAN+rVV10, 39 bound states moved by 0.02 eV on average (1% of the binding), and by 0.2 eV at most. The tops of 34 fastest reactions moved by 0.11 eV (11% of the barrier): four were lower by 0.1 to 0.5 eV, and three were higher, the worst by 0.8 and 1.2 eV. Once a slower reaction's top fell by 0.5 eV, which made it the fastest. Both searches share their potentials and their rules for sites, so they can miss the same path.", "Outside the rates, energies are electronic ones, extrapolated to no smearing, with no zero-point, thermal or entropy terms and no spin–orbit coupling. They hold for this slab and coverage, and the slab's size wasn't varied for this case.", "The face is one ideal slab, without steps, defects or impurities other than any that its description names, and it carries one such molecule in each cell.", "These are calculated steps on ideal slabs, and no forecast of whether or where a film grows, even where the methods agree. A rule that we built on such steps called 22 of 50 published cases of selective deposition rightly (44%), where always saying “no selectivity” gets 25."], "binding": {"value": {"quantity": "adsorption energy, which is negative where it binds. With its sign turned it's the barrier to desorption, if none lies in the way of adsorption", "eV": {"r²SCAN+rVV10": -2.5, "optB88-vdW": -2.47, "rev-vdW-DF2": -2.31, "RPBE": -0.61}}, "relaxed_poses_above_the_lowest_in_r²SCAN+rVV10_eV": "0.00, 0.00, 0.00, 0.68 (it reacted), 0.69 (it reacted), 0.74 (it reacted). These are the relaxations' own energies, before any search for a lower magnetic state.", "held_by": "1 bond between its N and the face's Ru and 1 hydrogen bond between its H and the face's O", "shortest_distances_Å": {"its N to the face's Ru": 2.2, "its H to the face's O": 2.05}, "states": {"the surface alone": {"bonded_neighbours_Å": {"Ru83": "O71 1.85, O95 1.97, O99 1.97, O94 1.97, O97 1.97", "Ru84": "O72 1.85, O97 1.97, O96 1.97, O95 1.97, O98 1.97"}, "bader_charges_e": {"Ru83": 1.73, "Ru84": 1.73}, "moments_muB": {"cell": 10.12, "Ru83": -0.88, "Ru84": -0.88}, "work_function_eV": 5.67, "d_band_centres_from_the_fermi_level_eV": {"Ru83": -1.42, "Ru84": -1.42}, "cell's_moment_by_method_muB": {"r²SCAN+rVV10": 10.1, "rev-vdW-DF2": 6.4, "optB88-vdW": 6.9, "RPBE": 7.6}, "dipole_e_Å": 0.07}, "the free molecule": {"bonded_neighbours_Å": {"N109": "H116 1.01, H117 1.01, C110 1.39", "C111": "H118 1.08, C112 1.39, C110 1.40"}, "bader_charges_e": {"N109": -1.15, "C111": -0.02}, "homo_lumo_gap_eV": {"r²SCAN+rVV10": 4.29}}, "the bound molecule": {"bonded_neighbours_Å": {"Ru83": "O71 1.89, O97 1.97, O95 1.97, O99 1.98, O94 1.98", "Ru84": "O72 1.90, O97 1.97, O95 1.97, O98 1.99, O96 1.99, N109 2.20", "N109": "H116 1.02, H117 1.03, C110 1.43, Ru84 2.20", "C111": "H118 1.09, C112 1.40, C110 1.41"}, "bader_charges_e": {"Ru83": 1.71, "Ru84": 1.76, "N109": -1.13, "C111": -0.13, "sum over the atoms from the gas": 0.3}, "moments_muB": {"cell": 9.99, "Ru83": -0.84, "Ru84": -0.86, "N109": 0.0, "C111": 0.0}, "work_function_eV": 4.68, "dipole_e_Å": 0.72}}, "vibrations": {"method": "r²SCAN+rVV10, harmonic, with imaginary wavenumbers written as negative", "moving_atoms": "C6H7NO2", "zero_point_energy_less_the_reactants_eV": 0.09, "wavenumbers_per_cm": [3509, 3270, 3194, 3181, 3169, 3153, 3103, 1633, 1632, 1613, 1520, 1492, 1386, 1371, 1240, 1204, 1184, 1169, 1096, 1061, 1050, 1025, 1006, 980, 923, 867, 818, 771, 724, 708, 628, 556, 544, 539, 521, 450, 424, 421, 414, 354, 308, 290, 218, 151, 110, 101, 84, 56]}, "positions_Å": "O71 0.17 11.32 11.59; O72 2.75 9.56 11.58; Ru83 0.18 11.33 13.48; Ru84 2.74 9.60 13.48; O94 -0.44 13.21 13.61; O95 2.15 11.48 13.50; O96 4.72 9.71 13.61; O97 0.78 9.46 13.55; O98 3.37 7.72 13.65; O99 -1.79 11.21 13.61; N109 2.72 9.91 15.66; C110 1.43 10.15 16.22; C111 0.79 11.39 16.02; C112 -0.51 11.58 16.51; C113 -1.17 10.56 17.17; C114 -0.52 9.35 17.37; C115 0.77 9.14 16.90; H116 3.17 9.12 16.10; H117 3.34 10.73 15.70; H118 1.35 12.25 15.66; H119 -0.97 12.55 16.37; H120 -2.18 10.71 17.52; H121 -1.03 8.55 17.89; H122 1.25 8.18 17.02"}, "notes_on_the_binding": ["In optB88-vdW the atoms' moments differ much from r²SCAN+rVV10's in the surface alone and the bound molecule.", "In rev-vdW-DF2 the atoms' moments differ much from r²SCAN+rVV10's in the surface alone and the bound molecule.", "In RPBE the atoms' moments differ much from r²SCAN+rVV10's in the surface alone and the bound molecule."], "reactions": [{"sort": "scission of one of its C–H bonds", "equation": "aniline → C₆H₆N* + H*, by C–H scission", "reacting_bonds": {"where_the_path's_search_began": "at a C bonded to two C and one H, with the molecule's H brought to an O atom bonded to two Ru, and its C to a Ru atom bonded to five O", "bonds_to_form": ["H118–O106"], "bonds_to_break": ["C111–H118"], "pairs_that_the_search_drew_together": ["C111–Ru82"]}, "outcome": "One saddle was found on the path.", "values": [{"quantity": "barrier, from the bound molecule to the highest saddle", "eV": {"r²SCAN+rVV10": 0.7, "optB88-vdW": 0.69, "rev-vdW-DF2": 0.61, "RPBE": 0.64}, "agreement": "The slab's 3 methods with dispersion span 0.09 eV, or 13% of r²SCAN+rVV10's value."}, {"quantity": "energy of the highest saddle, from the reactants apart", "eV": {"r²SCAN+rVV10": -1.8, "optB88-vdW": -1.78, "rev-vdW-DF2": -1.7, "RPBE": 0.03}}, {"quantity": "reaction energy with all the products on the surface, from the reactants apart", "eV": {"r²SCAN+rVV10": -2.49, "optB88-vdW": -2.36, "rev-vdW-DF2": -2.25, "RPBE": -0.74}}], "notes": ["In optB88-vdW the atoms' moments differ much from r²SCAN+rVV10's in the surface before the step, the path's start, the saddle and the path's end.", "In rev-vdW-DF2 the atoms' moments differ much from r²SCAN+rVV10's in the surface before the step, the path's start, the saddle and the path's end.", "In RPBE the atoms' moments differ much from r²SCAN+rVV10's in the surface before the step, the path's start, the saddle and the path's end."], "states": [{"state": "the path's start", "is": "a minimum", "energy_eV": -2.5, "lengths_Å": {"H118–O106": 2.03, "C111–H118": 1.09, "C111–Ru82": 2.61}, "bonded_neighbours_Å": {"Ru82": "O70 1.89, O99 1.97, O94 1.97, O102 1.98, O92 1.98", "O106": "Ru86 1.90, Ru88 1.93", "C111": "H118 1.09, C112 1.40, C110 1.41", "H118": "C111 1.09"}, "bader_charges_e": {"Ru82": 1.71, "O106": -0.86, "C111": -0.13, "H118": 0.13, "sum over the atoms from the gas": 0.3}, "moments_muB": {"cell": 9.99, "Ru82": -0.84, "O106": 0.38, "C111": 0.0, "H118": 0.0}, "work_function_eV": 4.68, "dipole_e_Å": 0.72, "other_bonds_since_the_reactants": "Ru83–N109 formed"}, {"state": "the saddle", "is": "a saddle", "energy_eV": -1.8, "lengths_Å": {"H118–O106": 1.24, "C111–H118": 1.4, "C111–Ru82": 2.23}, "angles_deg": {"C111–H118–O106": 179}, "imaginary_wavenumber_per_cm": 1359, "bonded_neighbours_Å": {"Ru82": "O70 1.94, O99 1.97, O92 1.98, O94 1.98, O102 1.99, C111 2.23", "O106": "H118 1.24, Ru86 2.00, Ru88 2.01", "C111": "H118 1.40, C112 1.41, C110 1.42, Ru82 2.23", "H118": "O106 1.24, C111 1.40"}, "bader_charges_e": {"Ru82": 1.72, "O106": -0.97, "C111": -0.3, "H118": 0.45, "sum over the atoms from the gas": 0.36}, "moments_muB": {"cell": 9.41, "Ru82": -0.94, "O106": 0.15, "C111": -0.01, "H118": 0.0}, "work_function_eV": 4.75, "dipole_e_Å": 0.68, "other_bonds_since_the_reactants": "Ru83–N109 formed"}, {"state": "the path's end", "is": "a minimum", "energy_eV": -2.49, "lengths_Å": {"H118–O106": 0.97, "C111–H118": 2.48, "C111–Ru82": 2.07}, "bonded_neighbours_Å": {"Ru82": "O99 1.96, O94 1.97, O102 1.98, O92 1.99, O70 2.02, C111 2.07", "O106": "H118 0.97, Ru86 2.05, Ru88 2.06", "C111": "C112 1.40, C110 1.41, Ru82 2.07", "H118": "O106 0.97"}, "bader_charges_e": {"Ru82": 1.74, "O106": -1.09, "C111": -0.2, "H118": 0.59, "sum over the atoms from the gas": 0.46}, "moments_muB": {"cell": 9.14, "Ru82": -1.1, "O106": 0.05, "C111": 0.0, "H118": 0.0}, "work_function_eV": 4.77, "dipole_e_Å": 0.66, "other_bonds_since_the_reactants": "Ru83–N109 formed"}], "positions_Å": {"the saddle": "O70 1.75 2.59 11.57; Ru82 1.80 2.66 13.50; Ru83 4.34 0.91 13.46; Ru86 2.26 6.11 13.65; Ru88 4.84 4.37 13.58; O92 1.16 4.53 13.53; O94 3.77 2.79 13.38; O99 2.39 0.78 13.57; O102 -0.17 2.53 13.63; O106 3.44 5.04 14.85; N109 4.27 1.39 15.59; C110 3.00 1.74 16.16; C111 2.25 2.84 15.69; C112 1.04 3.12 16.36; C113 0.55 2.33 17.38; C114 1.28 1.21 17.77; C115 2.50 0.92 17.17; H116 4.70 0.64 16.13; H117 4.93 2.19 15.56; H118 2.87 4.01 15.25; H119 0.47 3.99 16.04; H120 -0.40 2.56 17.85; H121 0.90 0.55 18.54; H122 3.06 0.04 17.48", "the path's end": "O70 1.76 2.62 11.57; Ru82 1.80 2.62 13.59; Ru83 4.32 0.90 13.47; Ru86 2.22 6.13 13.60; Ru88 4.87 4.34 13.58; O92 1.18 4.51 13.63; O94 3.75 2.79 13.48; O99 2.37 0.74 13.54; O102 -0.18 2.49 13.65; O106 3.55 5.24 14.89; N109 4.25 1.27 15.58; C110 3.04 1.73 16.28; C111 2.01 2.45 15.64; C112 0.97 2.91 16.46; C113 0.91 2.63 17.82; C114 1.91 1.87 18.41; C115 2.97 1.43 17.64; H116 4.62 0.47 16.09; H117 4.96 2.01 15.61; H118 3.15 4.65 15.55; H119 0.15 3.47 16.02; H120 0.07 2.99 18.41; H121 1.87 1.63 19.46; H122 3.77 0.86 18.10"}}, {"sort": "scission of its N–H bond", "equation": "aniline → NHPh* + H*, by N–H scission", "reacting_bonds": {"where_the_path's_search_began": "with the molecule's H brought to an O atom bonded to two Ru, and its N to a Ru atom bonded to five O", "bonds_to_form": ["H116–O106"], "bonds_to_break": ["N109–H116"], "pairs_that_the_search_drew_together": ["N109–Ru82"]}, "outcome": "One saddle was found on the path.", "values": [{"quantity": "barrier, from the bound molecule to the highest saddle", "eV": {"r²SCAN+rVV10": 0.38, "optB88-vdW": 0.37, "rev-vdW-DF2": 0.32, "RPBE": 0.39}, "agreement": "The slab's 3 methods with dispersion span 0.06 eV, or 16% of r²SCAN+rVV10's value."}, {"quantity": "energy of the highest saddle, from the reactants apart", "eV": {"r²SCAN+rVV10": -2.12, "optB88-vdW": -2.11, "rev-vdW-DF2": -1.99, "RPBE": -0.23}}, {"quantity": "reaction energy with all the products on the surface, from the reactants apart", "eV": {"r²SCAN+rVV10": -2.41, "optB88-vdW": -2.36, "rev-vdW-DF2": -2.21, "RPBE": -0.53}}], "notes": ["In optB88-vdW the atoms' moments differ much from r²SCAN+rVV10's in the surface before the step, the path's start, the saddle and the path's end.", "In rev-vdW-DF2 the atoms' moments differ much from r²SCAN+rVV10's in the surface before the step, the path's start, the saddle and the path's end.", "In RPBE the atoms' moments differ much from r²SCAN+rVV10's in the surface before the step, the path's start, the saddle and the path's end."], "states": [{"state": "the saddle", "is": "a saddle", "energy_eV": -2.12, "lengths_Å": {"H116–O106": 1.21, "N109–H116": 1.33, "N109–Ru82": 2.13}, "angles_deg": {"N109–H116–O106": 168}, "imaginary_wavenumber_per_cm": 1206, "bonded_neighbours_Å": {"Ru82": "O70 1.92, O99 1.97, O94 1.98, O92 1.98, O102 1.99, N109 2.13", "O106": "H116 1.21, Ru86 2.00, Ru88 2.02", "N109": "H117 1.02, H116 1.33, C110 1.40, Ru82 2.13", "H116": "O106 1.21, N109 1.33"}, "bader_charges_e": {"Ru82": 1.79, "O106": -1.01, "N109": -1.16, "H116": 0.57, "sum over the atoms from the gas": 0.32}, "moments_muB": {"cell": 9.44, "Ru82": -0.95, "O106": 0.14, "N109": 0.0, "H116": 0.0}, "work_function_eV": 4.99, "dipole_e_Å": 0.52, "other_bonds_since_the_reactants": "Ru83–C111 formed"}, {"state": "the path's end", "is": "a minimum", "energy_eV": -2.41, "lengths_Å": {"H116–O106": 0.97, "N109–H116": 2.44, "N109–Ru82": 2.02}, "bonded_neighbours_Å": {"Ru82": "O70 1.95, O94 1.97, O99 1.97, O102 1.99, O92 1.99, N109 2.02", "O106": "H116 0.97, Ru86 2.06, Ru88 2.07", "N109": "H117 1.02, C110 1.37, Ru82 2.02", "H116": "O106 0.97"}, "bader_charges_e": {"Ru82": 1.81, "O106": -1.09, "N109": -1.15, "H116": 0.59, "sum over the atoms from the gas": 0.42}, "moments_muB": {"cell": 9.39, "Ru82": -0.85, "O106": 0.05, "N109": -0.07, "H116": 0.0}, "work_function_eV": 4.91, "dipole_e_Å": 0.57, "other_bonds_since_the_reactants": "Ru83–C111 formed"}]}], "rates": {"about": "Rates are by transition-state theory, from each named method's energies on r²SCAN+rVV10's structures, with a value for each temperature. The spread is the range of the methods' logarithms. rev-vdW-DF2 and optB88-vdW are close kin, so their agreement shows little. Gases are ideal, with their translation, rigid rotation, symmetry number and spin. Calculated vibrations are r²SCAN+rVV10's harmonic ones, of the whole molecule and of the surface's light atoms that it engages. A small imaginary one counts as real, and any under 50 cm⁻¹ is raised to that. Estimated vibrations come from a rule of ours, which turns a gas's rigid motions into soft vibrations and is fitted to calculated ones, so their prefactors are only typical ones. On 919 calculated states, most of them outside that fit, it misses the free energy's thermal part by 12% on average (about 13-fold in a rate at 280 °C), and by far more with bulky ligands, so it's shifted to match a like calculated state where there is one. Every site is taken to cover 0.2 nm², to match the calculated one, to ignore its neighbours and to trap each molecule that strikes it while it's empty. Desorption follows from that by detailed balance. “At once” marks a constant over kT/h, about 10¹³ s⁻¹, where this theory fails and no spread is given. A reaction's rate is how fast an unreacted site is converted for good, if that were its only reaction. A product can fall back until its by-product leaves, or until a further step uses it up, which is assumed to take a second. Only the time that a site spends unreacted is counted, so a rate can exceed that step's. The rate includes the wait for a molecule, so it can't exceed the collisions, and methods that all reach that limit may still differ on the barrier. Tunnelling, other conformers and a weakly bound molecule's free gliding are left out, so the spread isn't the whole error. These are single steps on an ideal face, and not rates of growth.", "celsius": [150, 250, 350, 450], "gas_pressure_Pa": 10, "log10_collisions_with_a_site_per_second": [4.4, 4.4, 4.3, 4.3], "the_whole_molecule": {"vibrations": "calculated", "entropy_of_adsorption_J_per_mol_K_at_250_C_and_1_bar": -201, "desorption": {"log10_prefactor_per_second_at_250_C": 18.6, "arrhenius_activation_energy_eV_at_250_C": {"r²SCAN+rVV10": 2.37, "rev-vdW-DF2": 2.18, "optB88-vdW": 2.35}, "log10_rate_constant_per_second": {"r²SCAN+rVV10": [-9.6, -4.2, -0.6, 2.1], "rev-vdW-DF2": [-7.4, -2.4, 1.0, 3.4], "optB88-vdW": [-9.4, -4.0, -0.4, 2.2], "spread": [2.2, 1.8, 1.6, 1.3]}}, "log10_share_of_sites_taken_if_it_did_not_react": {"r²SCAN+rVV10": [0.0, 0.0, 0.0, 0.0], "rev-vdW-DF2": [0.0, 0.0, 0.0, 0.0], "optB88-vdW": [0.0, 0.0, 0.0, 0.0], "spread": [0.0, 0.0, 0.0, 0.0]}}, "reactions": [{"equation": "aniline → C₆H₆N* + H*, by C–H scission", "note": "By r²SCAN+rVV10 at 150 °C its product mostly falls back, so its rate rests on the assumed further step, and would be higher if that is quicker.", "vibrations": "calculated and estimated", "over_its_transition_state_from_the_bound_molecule": {"log10_prefactor_per_second_at_250_C": 12.8, "arrhenius_activation_energy_eV_at_250_C": {"r²SCAN+rVV10": 0.56, "rev-vdW-DF2": 0.47, "optB88-vdW": 0.55}, "log10_rate_constant_per_second": {"r²SCAN+rVV10": [6.1, 7.4, 8.3, 8.9], "rev-vdW-DF2": [7.1, 8.2, 8.9, 9.5], "optB88-vdW": [6.2, 7.5, 8.3, 8.9], "spread": [1.0, 0.8, 0.6, 0.6]}}, "log10_reverse_rate_constant_per_second": {"r²SCAN+rVV10": [5.5, 6.8, 7.7, 8.4], "rev-vdW-DF2": [7.1, 8.2, 8.9, 9.4], "optB88-vdW": [6.8, 7.9, 8.6, 9.2], "spread": [1.6, 1.4, 1.2, 1.0]}, "log10_rate_of_first_reaching_its_product_per_site_per_second": {"r²SCAN+rVV10": [4.4, 4.4, 4.3, 4.3], "rev-vdW-DF2": [4.4, 4.4, 4.3, 4.3], "optB88-vdW": [4.4, 4.4, 4.3, 4.3], "spread": [0.0, 0.0, 0.0, 0.0]}, "log10_rate_per_site_per_second_if_it_were_the_only_reaction": {"r²SCAN+rVV10": [0.7, 0.6, 0.5, 0.5], "rev-vdW-DF2": [0.0, 0.1, 0.1, 0.1], "optB88-vdW": [-0.6, -0.4, -0.3, -0.2], "spread": [1.3, 1.0, 0.8, 0.7]}}, {"equation": "aniline → NHPh* + H*, by N–H scission", "note": "By r²SCAN+rVV10 at 150 °C its product mostly falls back, so its rate rests on the assumed further step, and would be higher if that is quicker.", "vibrations": "calculated", "over_its_transition_state_from_the_bound_molecule": {"log10_prefactor_per_second_at_250_C": 12.8, "log10_rate_constant_per_second": {"r²SCAN+rVV10": [9.9, 10.4, 10.8, 11.1], "rev-vdW-DF2": [10.6, 11.0, 11.3, 11.5], "optB88-vdW": [10.1, 10.6, 10.9, 11.2], "spread": [0.7, 0.6, 0.5, 0.4]}}, "log10_rate_per_site_per_second_if_it_were_the_only_reaction": {"r²SCAN+rVV10": [-0.3, -0.2, -0.1, -0.1], "rev-vdW-DF2": [-0.4, -0.3, -0.2, -0.2], "optB88-vdW": [-0.6, -0.4, -0.3, -0.2], "spread": [0.3, 0.2, 0.2, 0.1]}}]}, "notes_on_the_results": {"doubts": ["This slab's lowest state is magnetic in r²SCAN+rVV10, and more weakly so in RPBE, which wasn't checked against a measurement."]}, "run_times": ["placing of the adsorbate's starts, by geometry alone: 5 s on 4 vCPUs (AMD EPYC).", "relaxations with a learned potential, and not DFT, 2 runs (122 atoms): 1 to 29 s each on one shared H100.", "anneals by molecular dynamics, and relaxations with a learned potential, and not DFT, 3 runs (122 atoms): 21 to 41 s each on one shared H100.", "search for poses with the learned potential PET-MAD-S 1.6.0 and D3 (122 atoms): 1,422 s on 16 vCPUs (AMD EPYC).", "search for poses with the learned potential PET-OMat-S 1.0.0 and D3 (122 atoms): 1,268 s on 16 vCPUs (AMD EPYC).", "r²SCAN+rVV10 relaxation, with the learned potential PET-MAD choosing the steps, 8 runs (108 to 122 atoms): 638 to 1,776 s each on 32 vCPUs (AMD EPYC, Intel Xeon).", "r²SCAN+rVV10 single point, with a search for lower electronic states, 9 runs (108 to 122 atoms): 388 to 1,417 s each on 32 vCPUs (AMD EPYC, Intel Xeon).", "r²SCAN+rVV10 relaxation of a molecule in the DFT code, with the learned potential PET-MAD choosing the steps (14 atoms): 25 s on 8 vCPUs (AMD EPYC).", "r²SCAN+rVV10 single point of a molecule in the DFT code, with a search for lower electronic states (14 atoms): 39 s on 8 vCPUs (AMD EPYC).", "search for the step's paths with the learned potential PET-MAD and D3(BJ), 2 runs (122 atoms): 1,215 to 3,369 s each on 16 vCPUs (AMD EPYC, Intel Xeon).", "r²SCAN+rVV10 search for saddles and their ends in the DFT code, with the learned potential PET-MAD choosing the steps, 2 runs (122 atoms): 9,603 to 10,827 s each on 32 vCPUs (Intel Xeon).", "rev-vdW-DF2 single point of a molecule in the DFT code, with a search for lower electronic states (14 atoms): 20 s on 8 vCPUs (AMD EPYC).", "optB88-vdW single point of a molecule in the DFT code, with a search for lower electronic states (14 atoms): 19 s on 8 vCPUs (AMD EPYC).", "RPBE single point of a molecule in the DFT code, with a search for lower electronic states (14 atoms): 17 s on 8 vCPUs (AMD EPYC).", "rev-vdW-DF2 single point, with a search for lower electronic states, 2 runs (108 to 122 atoms): 255 to 777 s each on 32 vCPUs (AMD EPYC, Intel Xeon).", "optB88-vdW single point, with a search for lower electronic states, 2 runs (108 to 122 atoms): 238 to 804 s each on 32 vCPUs (AMD EPYC, Intel Xeon).", "RPBE single point, with a search for lower electronic states, 2 runs (108 to 122 atoms): 274 to 449 s each on 32 vCPUs (AMD EPYC).", "rev-vdW-DF2 single points on 3 structures in the DFT code, with a search for lower electronic states, 2 runs (122 atoms): 2,010 to 2,088 s each on 32 vCPUs (Intel Xeon).", "optB88-vdW single points on 3 structures in the DFT code, with a search for lower electronic states, 2 runs (122 atoms): 1,595 to 1,661 s each on 32 vCPUs (Intel Xeon).", "RPBE single points on 3 structures in the DFT code, with a search for lower electronic states, 2 runs (122 atoms): 1,708 to 2,735 s each on 32 vCPUs (Intel Xeon).", "r²SCAN+rVV10 force constants by finite differences in the DFT code, 8 runs (108 to 122 atoms): 1,455 to 9,708 s each on 32 vCPUs (AMD EPYC, Intel Xeon).", "r²SCAN+rVV10 force constants by finite differences in the DFT code (14 atoms): 373 s on 8 vCPUs (AMD EPYC)."]}